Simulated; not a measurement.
{"formula": "InSAt", "space_group": "P2_1/c", "property": "electric field gradients and quadrupole couplings", "method": {"name": "r²SCAN+rVV10", "program": "dft", "known_error": "In our tests on 74 crystals, 83 quadrupole couplings of various elements lay typically 10% from the measured ones, and within 25% four times in five, though small ones can be far off."}, "notes": ["The gradients are for atoms at rest. Vzz is the tensor's principal value of largest size. A coupling is the size of eQVzz/h, for the isotope's tabulated quadrupole moment Q (Stone, IAEA, INDC(NDS)-0833, 2021).", "Spin–orbit coupling is left out, which can move the gradients at and beside In and At. In our tests it moved some heavy elements' by next to nothing, and Bi's in Bi₂Se₃ by over half.", "We haven't compared a gradient at At with measurement, so the known error doesn't cover it.", "The remaining notes are on the crystal's structure and ground state.", "Nearly all the compounds of At from which the hull is built are copies of like elements' compounds, so a missing competing phase is likelier than usual.", "Spin–orbit coupling, left out unless a result names it, is strong in At. In our r²SCAN tests it raised four astatides' formation energies by 0.2 eV per At atom, lowered KAtF₄'s by as much, and narrowed the astatides' gaps by up to 0.9 eV.", "The gap in r²SCAN+rVV10 is typically 20 to 30% too narrow, by our tests.", "With spin–orbit coupling a gap in r²SCAN+rVV10 is usually too narrow, so it needn't be nearer the real one than the gap without."], "structure": {"cell": {"a": 8.438, "b": 7.199, "c": 7.638, "beta": 118.55}, "sites": [["In", "4e", 0.0614, 0.188, 0.3942], ["S", "4e", 0.1306, 0.6543, 0.9289], ["At", "4e", 0.3613, 0.1056, 0.1545]], "relaxed_in": "r²SCAN+rVV10", "starting_structure": "a guess, made by putting other elements into another crystal's structure, with its cell estimated from like compounds, by learned potentials and a fit to DFT's volumes"}, "values": {"sites": {"In": {"Vzz_1e21_V_per_m2": 7.52, "asymmetry": 0.38, "Vzz_axis": "at 86° to its shortest bond (to S)", "isotope": "115In", "quadrupole_coupling_size_MHz": 140, "highest_NQR_line_MHz": 23.1}, "S": {"Vzz_1e21_V_per_m2": -7.01, "asymmetry": 0.6, "isotope": "33S", "quadrupole_coupling_size_MHz": 11.8, "highest_NQR_line_MHz": 6.22}, "At": {"Vzz_1e21_V_per_m2": 136, "asymmetry": 0.07}}}, "ground_state": {"method": "r²SCAN+rVV10", "program": "dft", "energy_above_hull_meV_per_atom": 27, "magnetic_order": "none"}, "notes_on_the_results": {"notes": ["By Löwdin's projections, In's p orbital along the axis of Vzz holds 0.49 electrons, and the two across it 0.53 each on average. These counts move charge from anions to cations, so they compare only between sites with like neighbours, and to about 0.03 electron. In our tests an imbalance of under 0.2 electron followed the gradient poorly."]}, "run_times": {"this_property": ["r²SCAN+rVV10 single point with electric field gradients (12 atoms, 120 k-points): 16 s on 16 vCPUs (Intel Xeon).", "r²SCAN+rVV10 single point (12 atoms, 120 k-points): 12 s on 16 vCPUs (AMD EPYC).", "Together these used 7.5 vCPU-minutes."]}}